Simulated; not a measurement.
{"material": "amorphous SrTiO₃", "defect": "Eu in place of Sr", "method": "These results are calculated by density functional theory, in the hybrid HSE06 unless a key names another functional. The film is modelled by 6 periodic cells, with no surface, which were chosen from 8 for a low energy and a wide gap. First the learned potential PET-MAD-S 1.6 quenched them from the melt at about 60 K/ps, with springs to keep hot anions from pairing. r²SCAN then aged each by keeping whichever of over 100 local disturbances lowered it, and r²SCAN+rVV10 relaxed it to zero stress. Plain r²SCAN then relaxed its atoms once more. Each site is a random Sr atom of a cell. The film only relaxes about the defect, and isn't melted or annealed with it, so an impurity that was there during growth may be bonded otherwise. Our plane-wave PAW DFT code relaxed each charge at fixed volume and spin, first in r²SCAN (500 eV) from distorted starts and from the neighbouring charges' structures, and then in HSE06 (450 eV) from the best of those, at Γ. Spin–orbit coupling and zero-point motion are left out. Charged cells have Kumagai and Oba's correction, and vertical levels that of Gake et al., both in our own code, with the film's dielectric constants from perturbation theory in r²SCAN, at Γ in one to three of its cells.", "known_error": "In our tests, mostly on vacancies, H and main-group guests in oxides and nitrides, a site's thermodynamic level in HSE06 moved by 0.05 eV in VASP at the same structures (root mean square), by 0.2 in a cell four times as large, and by 0.2 with 60% more starts, which moved a mean of six sites by 0.1. Most hardly moved, and a few by 1 eV or more. Those starts moved HSE06's vertical levels by 0.4 eV, and formation energies in both HSE06 and r²SCAN by 0.2, apart from two sites in Si₃N₄. Where we compared them, HSE06's gaps of such cells lay from about 1.5 eV under measured ones (SiO₂ and AlN) to about 1 over (Nb₂O₅), so whether a level near an edge is in a real film's gap isn't settled.", "check_against_measurements": "In HSE06, eleven vertical levels in amorphous oxides were 0.9 eV from measured absorption, photoemission and detrapping energies (root mean square), which misses our bar of 0.6, though an absorption also has the attraction that these leave out. The error in a change was 1.2 eV, against 2.1 for predicting none. HSE06's thermodynamic levels in two silicate glasses failed against redox potentials in melts: under 80% of pairs were in order, and changes were worse than predicting none. A melt compensates each charge and these cells don't, and the errors follow the defect's charge, by about 1 eV for each unit.", "warnings": ["Where a relaxed state has an unpaired hole on the film's anions, its spin was only tried parallel to the 4f shell's."], "definitions": "A level is the Fermi level at which two relaxed charges are equal in energy, whatever barrier lies between them. A vertical level keeps the atoms of its first charge, and has no attraction between electron and hole. Each method's edges are its own highest filled and lowest empty levels of the same cell with nothing added. They can be tail states, and they and the film's own traps can lie on the miscoordinated atoms that a fast quench leaves. U is the level at which a charge gains an electron less that at which it loses one. It is given only at sites where every carrier is on or beside the defect, and the spin on the Eu changes in both steps with no bond between anions made or broken, so its mean needn't be the difference of the mean levels. A carrier counts as spread if under about half of it lies in a sphere of 15 atoms' volume. So small a cell can't hold a shallow, hydrogen-like state. A state with no unpaired electron is spin-restricted. Each method has its own state of each charge, which is the lowest that it found, except that one with a spread carrier has to be 0.7 eV lower to count, and one with a carrier trapped elsewhere 0.5 eV. Charges that weren't tried can be lower, as the film itself can trap further carriers. A bond is any contact within 0.45 Å of the covalent radii's sum that no third atom bridges at over 80°. Formation energies have the Fermi level at the method's own valence edge, and exchange atoms with distorted bcc Eu and fcc Sr. They leave out what the glass itself gained, where undoing the defect shows a gain. If the Eu held all the change, its formal valence would be the charge plus 2. An atom's spin or share is that in its Voronoi cell.", "charges_tried": ["+1", "0", "−1"], "site": "5 of 6", "place_angstrom": [11.22, 8.72, 9.87], "bonds_of_the_Sr_that_was_there_in_r2scan": "O at 2.48, O at 2.50, O at 2.51, O at 2.55, O at 2.69, O at 2.74, O at 2.78 Å", "the_host_cells_atoms_by_number_of_bonds_in_r2scan": {"O": {"3": 14, "4": 40, "5": 9}, "Sr": {"4": 1, "6": 6, "7": 7, "8": 6, "9": 1}, "Ti": {"4": 6, "5": 13, "6": 2}}, "structure_before_relaxing_made_from_the_r2scan_host": {"lattice_angstrom": [[11.443, -0.013, 0.258], [-0.013, 11.755, 0.072], [0.257, 0.072, 11.609]], "positions_angstrom": {"O1": [4.34, 10.7, 6.06], "O2": [10.45, 4.38, 7.24], "O3": [7.35, 6.31, 5.52], "O4": [7.65, 3.07, 11.07], "O5": [8.43, 11.63, 3.08], "O6": [7.94, 4.73, 8.48], "O7": [0.7, 8.06, 2.17], "O8": [5.87, 0.9, 9.44], "O9": [1.6, 5.86, 6.23], "O10": [5.64, 9.7, 1.68], "O11": [1.73, 10.76, 7.33], "O12": [8.86, 8.79, 3.14], "O13": [4.1, 3.38, 1.82], "O14": [6.1, 6.74, 1.42], "O15": [4.25, 10.27, 8.9], "O16": [2.01, 8.02, 4.52], "O17": [1.62, 9.99, 0.01], "O18": [11.07, 3.3, 2.22], "O19": [4.12, 8.38, 11.64], "O20": [3.61, 1.68, 7.8], "O21": [8.29, 1.1, 8.62], "O22": [6.29, 0.63, 0.4], "O23": [1.92, 2.21, 3.44], "O24": [10.92, 5.05, 10.88], "O25": [8.32, 4.06, 1.99], "O26": [9.1, 7.48, 9.55], "O27": [6.93, 8.7, 7.88], "O28": [6.78, 1.25, 5.83], "O29": [1.42, 7.29, 11.26], "O30": [10.83, 2.08, 9.35], "O31": [1.5, 4.2, 8.92], "O32": [3.28, 1.31, 10.6], "O33": [2.77, 9.96, 2.52], "O34": [6.41, 3.87, 4.33], "O35": [11.38, 11.18, 10.35], "O36": [10.83, 11.77, 7.63], "O37": [3.12, 6.99, 1.96], "O38": [9.72, 2.62, 4.62], "O39": [10.05, 9.52, 0.48], "O40": [3.29, 8.16, 7.22], "O41": [9.75, 6.94, 1.4], "O42": [9.05, 0.6, 10.99], "O43": [6.82, 9.38, 10.59], "O44": [9.16, 10.25, 9.05], "O45": [3.76, 3.14, 5.32], "O46": [4.75, 3.79, 9.49], "O47": [4.45, 5.95, 5.08], "O48": [1.23, 6.91, 8.7], "O49": [-0.01, 8.61, 6.85], "O50": [5.95, 3.65, 6.85], "O51": [1.03, 10.86, 4.77], "O52": [1.07, 2.55, 6.78], "O53": [9.89, 10.51, 5.44], "O54": [0.07, 0.87, 0.72], "O55": [2.14, 4.75, 11.5], "O56": [11.34, 10.33, 2.57], "O57": [6.95, 10.01, 5.02], "O58": [4.85, 1.55, 3.76], "O59": [4.7, 8.03, 3.62], "O60": [6.16, 5.99, 10.2], "O61": [2.41, 4.99, 3.53], "O62": [5.42, 6.05, 7.55], "O63": [10.15, 5.37, 3.9], "Sr64": [5.04, 10.84, 3.7], "Sr65": [5.62, 8.16, 5.9], "Sr66": [10.92, 0.76, 3.5], "Sr67": [7.92, 6.43, 3.09], "Sr68": [4.25, 5.22, 0.27], "Sr69": [1.53, 0.77, 8.87], "Sr70": [3.31, 4.34, 7.3], "Sr71": [9.17, 6.46, 7.28], "Sr72": [0.46, 4.13, 4.95], "Sr73": [6.42, 2.5, 1.97], "Sr74": [8.48, 2.77, 6.85], "Sr75": [2.6, 0.95, 5.59], "Sr76": [4.97, 7.93, 9.34], "Sr77": [6.53, 11.28, 7.51], "Sr78": [7.78, 10.48, 0.9], "Sr79": [8.44, 5.74, 11.17], "Sr80": [4.69, 10.92, 11.26], "Sr81": [1.95, 2.4, 0.84], "Sr82": [0.48, 5.67, 1.74], "Sr83": [10.16, 2.73, 11.69], "Ti84": [7.4, 1.41, 10.54], "Ti85": [1.54, 7.42, 6.98], "Ti86": [4.41, 1.97, 9.35], "Ti87": [3.33, 3.31, 3.5], "Ti88": [9.64, 3.79, 3.23], "Ti89": [9.81, 0.26, 9.21], "Ti90": [7.98, 8.91, 9.33], "Ti91": [11.54, 3.4, 8.27], "Ti92": [1.34, 9.54, 3.39], "Ti93": [11.37, 10.42, 6.56], "Ti94": [3.36, 10.01, 7.39], "Ti95": [6.2, 4.89, 8.77], "Ti96": [5.63, 2.43, 5.22], "Ti97": [8.51, 10.29, 4.24], "Ti98": [2.12, 8.31, 0.69], "Ti99": [4.94, 8.05, 1.75], "Ti100": [3.2, 6.8, 3.87], "Ti101": [0.03, 10.91, 0.3], "Ti102": [1.11, 5.52, 10.19], "Ti103": [10.31, 8.51, 1.99], "Ti104": [5.98, 5.17, 5.72], "Eu105": [11.22, 8.72, 9.87]}}, "gap_in_hse06_ev": 4.97, "gap_in_r2scan_ev": 3.64, "levels": [{"charges": "+1/0", "above_valence_edge_in_hse06_ev": 2.75, "below_conduction_edge_in_hse06_ev": 2.22, "above_valence_edge_in_r2scan_ev": 1.88}, {"charges": "0/−1", "above_valence_edge_in_hse06_ev": 4.16, "below_conduction_edge_in_hse06_ev": 0.81, "above_valence_edge_in_r2scan_ev": 3.63, "notes_on_hse06": ["Here a carrier lies mainly on the film's atoms beyond the defect's first neighbours at charge −1, in a trap that the film has anyway or that the defect made."]}], "vertical_levels": [{"from_charge": "+1", "to_charge": "0", "above_valence_edge_in_hse06_ev": 3.9, "below_conduction_edge_in_hse06_ev": 1.06}, {"from_charge": "0", "to_charge": "+1", "above_valence_edge_in_hse06_ev": 1.45, "below_conduction_edge_in_hse06_ev": 3.51}], "states_in_hse06": [{"charge": "+1", "unpaired_electrons": 6, "carriers": "on or beside the defect", "lowest_of_the_charges_tried_at_fermi_levels": "below 2.75 eV", "formation_energy_in_r2scan_ev": -1.81, "correction_included_in_hse06_ev": 0.18, "bonds_of_the_added_Eu": "O at 2.29, O at 2.29, O at 2.36, O at 2.40, O at 2.41, O at 2.62, O at 2.75 Å", "atoms_with_most_spin": [{"atom": "Eu105", "spin": 6.02}], "unpaired_electrons_tried_in_either_method": [6], "starts": {"HSE06": 2, "r²SCAN": 8}, "largest_force_ev_per_angstrom": 0.016, "relaxed_positions_of_atoms_that_moved_over_0.15_angstrom": {"O9": [1.5, 5.9, 6.33], "O35": [11.49, 10.98, 10.29], "O44": [9.32, 10.17, 9.07], "O48": [1.0, 7.0, 8.77], "O49": [-0.02, 8.69, 7.0]}}, {"charge": "0", "unpaired_electrons": 7, "carriers": "on or beside the defect", "lowest_of_the_charges_tried_at_fermi_levels": "above 2.75 eV and below 4.16 eV", "formation_energy_in_r2scan_ev": 0.06, "bonds_of_the_added_Eu": "O at 2.45, O at 2.48, O at 2.48, O at 2.56, O at 2.79, O at 2.80, O at 2.81 Å", "atoms_with_most_spin": [{"atom": "Eu105", "spin": 6.93}], "unpaired_electrons_tried_in_either_method": [7], "starts": {"HSE06": 1, "r²SCAN": 11}, "largest_force_ev_per_angstrom": 0.02, "relaxed_positions_of_atoms_that_moved_over_0.15_angstrom": {"O5": [8.24, 11.46, 3.15], "O11": [1.82, 10.83, 7.23], "O12": [8.94, 8.66, 3.25], "O33": [2.67, 9.76, 2.35], "O53": [10.04, 10.58, 5.38], "O57": [7.16, 9.91, 5.23], "O58": [4.89, 1.66, 3.66], "Sr64": [5.56, 11.1, 3.84], "Sr68": [4.18, 5.35, 0.33], "Sr73": [6.36, 2.62, 1.84], "Ti97": [8.63, 10.18, 4.3]}}, {"charge": "−1", "unpaired_electrons": 8, "carriers": "some trapped elsewhere in the film", "lowest_of_the_charges_tried_at_fermi_levels": "above 4.16 eV", "formation_energy_in_r2scan_ev": 3.69, "correction_included_in_hse06_ev": 0.04, "bonds_of_the_added_Eu": "O at 2.46, O at 2.49, O at 2.50, O at 2.56, O at 2.71, O at 2.73, O at 2.75 Å", "atoms_with_most_spin": [{"atom": "Eu105", "spin": 6.92}, {"atom": "Ti100", "spin": 0.88, "from_the_added_atom_angstrom": 6.8, "bonds": "O at 1.90, O at 2.03, O at 2.04, O at 2.05, O at 2.13 Å"}], "other_minima": [{"uncorrected_energy_over_this_in_hse06_ev": 0.09, "unpaired_electrons": 8}], "unpaired_electrons_tried_in_either_method": [8], "starts": {"HSE06": 4, "r²SCAN": 11}, "largest_force_ev_per_angstrom": 0.038, "relaxed_positions_of_atoms_that_moved_over_0.15_angstrom": {"O16": [1.9, 8.17, 4.63], "O58": [5.05, 1.44, 3.72]}}]}